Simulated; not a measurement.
{"formula": "Na2BaInF8", "space_group": "P2/m", "property": "effective masses", "method": {"name": "r²SCAN without spin–orbit coupling or phonons, as the bare bands' conductivity masses, averaged over each edge's carriers at 300 K", "program": "The DFT code and BoltzTraP2 26.3.1"}, "notes": ["A carrier's mass is the harmonic mean over directions.", "The distance to the next band is the least at one k-point, among the states within 0.1 eV of the edge.", "Spin–orbit coupling on its heavy atoms can change the masses markedly.", "The moments are held in their order, which a real crystal may have lost at 300 K. Another order, even of nearly the same energy, can halve or double a heavy mass.", "Values are capped at 50 mₑ. A heavier mass is only rough, and the interpolation's noise can make it far too light.", "The remaining notes are on the crystal's structure and ground state.", "Where the moments lie on non-metals, the gap in r²SCAN can be far narrower than a hybrid functional's.", "r²SCAN can choose the wrong magnetic order, or give one to a crystal that really has none."], "caution": "Some of these results are doubtful; see the notes after them.", "structure": {"cell": {"a": 4.989, "b": 7.604, "c": 5.08, "beta": 90.42}, "sites": [["Na", "2i", 0, 0.2955, 0], ["Ba", "1g", 0.5, 0, 0.5], ["In", "1h", 0.5, 0.5, 0.5], ["F", "2m", 0.0526, 0, 0.8149], ["F", "2n", 0.1799, 0.5, 0.7483], ["F", "4o", 0.3432, 0.2864, 0.2807]], "relaxed_in": "r²SCAN", "starting_structure": "a calculated one from the Alexandria database"}, "values": {"electron_mass_mₑ": 25, "electron_masses_by_direction_mₑ": {"at 9° from a": 10, "at 9° from the normal to the ab plane": 41, "along b": "over 50"}, "electron_density_of_states_mass_mₑ": 13, "effective_density_of_conduction_states_at_300_K_per_cm3": 1.1e+21, "distance_to_the_next_conduction_band_of_its_spin_eV": "over 5", "hole_mass_mₑ": 16, "hole_masses_by_direction_mₑ": {"along b": 12, "at 14° from the normal to the bc plane": 13, "at 14° from c": 33}, "hole_density_of_states_mass_mₑ": 10, "effective_density_of_valence_states_at_300_K_per_cm3": 8e+20, "distance_to_the_next_valence_band_of_its_spin_eV": 0.0}, "ground_state": {"method": "r²SCAN", "program": "dft", "energy_above_hull_meV_per_atom": 86, "magnetic_order": "antiferromagnetic"}, "notes_on_the_results": {"notes": ["Electrons: 10.5 mₑ at 9° from a, 40.6 at 9° from the normal to the ab plane and 12000 along b, with a harmonic mean of 25.0. Their density-of-states mass, with all bands and valleys, is 12.8 mₑ. At the edge's own wavevector, the next band of its spin lies 5.76 eV higher. Among the states within 0.1 eV of the edge, that vertical distance falls to about 5.16 eV.", "The gap of these bands, 0.82 eV, is well under HSE06's, 2.65, so their edges may be other states than the real ones, or have other shapes.", "The magnetic cell is twice as large as the crystal's primitive cell. That folds the bands, so the next band can be the same one, brought from another wavevector.", "The interpolation failed our checks on a uniform k-mesh of 140 points, so these masses are from one of 360, with any finer points near the band edges."], "on_the_method": {"known_error": "We have no test on magnets or on bands as narrow as its electrons' and holes', whose masses depend strongly on the functional, and whose real carriers often hop as small polarons."}}, "run_times": {"this_property": ["r²SCAN single point with band energies, 13 runs (24 atoms, 96 k-points, spin-polarised): from 9 s (bands at 1 k-point) to 2.0 min (bands at 320 k-points) on 16 vCPUs, summing to 13 min.", "BoltzTraP2, band interpolation and Boltzmann transport, 2 runs (24 atoms, 22 bands): 13 s (147 irreducible k-points) and 19 s (760 irreducible k-points) on 4 vCPUs (AMD EPYC).", "Together these used 3.5 vCPU-hours."]}}